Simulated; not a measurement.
{"what": "The least recoil energy that knocks F off a surface, as in sputtering and in the ion step of plasma atomic layer etching", "surface": "bare Ge(100), with buckled dimers (p(2×2)), then modified (added HF: 4 in the cell, or 3.1 per nm²)", "kick": "It's given to the F atom, along the outward normal.", "series": "Other records change the material, its ending, the modifier, its coverage, the kicked atoms or the angle.", "method": "Born–Oppenheimer molecular dynamics in plane-wave PAW DFT, with r²SCAN in VASP, a cutoff of 400 eV and no dipole correction. It has a shifted 2×2 mesh, Gaussian smearing of 0.08 eV, whose free energy it follows, and the PAW files F, Ge and H.", "search": "The kicked atoms are given one common velocity, and the rest start still, at 0 K. Velocity Verlet moves them on VASP's forces, with no thermostat and a time step that keeps each move under about 0.1 Å. As bonds stretch, the electrons are solved again from spin-polarised starts, and a lower state is taken. A trial near the threshold then goes back to about where that state became the lower. The energy that it still gains is added to the outward motion of the kicked atoms and their ligands. A trial ends once the leading atom has turned back, or has come clear, with whatever it carries, by 2.5 Å more than the covalent radii's sum and at least 4 Å, or by 0.8 Å less once it's over the whole slab and pulled by under 0.2 eV/Å. One that does neither in 1.6 ps or 700 steps, or that nears the slab's next image, counts as not leaving. One that is clear counts as leaving if it has energy to spare. That is its kinetic energy along the normal, less the binding that remains and the numerical drift of the total energy, of which a hot molecule, or one with atoms that weren't kicked, is charged only its rise's share. The binding comes from the slab and the fragment calculated apart, each neutral and as it stands. Kicks are tried until one that takes it off and one that doesn't lie within 6%. That assumes that a stronger kick never does less, which can fail where the atom runs into others or can take them with it. Where that seemed likely, a weaker kick was tried too.", "limits": "This is one site and one direction, and counts only the first flight. What leaves is taken to be neutral, and the electrons stay in their lowest state that was found. Their total spin is free to change, which a real flight may be too quick for, and would then cost more. There are no vibrations, which would spread the threshold, and no spin–orbit coupling, which would lower it for a heavy open-shell atom. It isn't the ion energy at which sputtering begins, since an ion passes on only part of its energy, and that has to be turned outwards.", "check_against_measurements": "Three thresholds in r²SCAN were checked against electron-beam damage. A threshold's largest part is the energy to free an atom, which was checked by 24 elements' cohesive energies, without zero-point or spin–orbit terms. In r²SCAN those are a mean of 0.36 eV (6%) off, and the differences between elements 0.51 eV (25%), of which 94% have the right sign. The three thresholds meet the marks that were set beforehand, but those differences miss theirs, of 20%, so a comparison between elemental solids is rough. Its bonds to other elements weren't checked.", "slab": "F₄Ge₅₆H₂₀, over 128 Å². The slab was cut from the bulk crystal, with 7 atomic layers and an H-capped back. The lowest 2 layers and their H are held. Of the surface before its modification: The p(2×2) buckling stands in for the real face's closely related c(4×2). The modified layer is the lowest, in r²SCAN+rVV10 in our DFT code, of those that learned potentials proposed after 9,861 trial structures. A plasma leaves a layer that is less ordered, and often thicker. Its lattice is r²SCAN+rVV10's, from our DFT code. Its free atoms were relaxed in r²SCAN in VASP, to a largest force of 0.04 eV/Å.", "threshold_in_r²SCAN": {"eV": 5.12, "between_eV": [4.969, 5.242], "found": "where the spare energy vanishes, by interpolation", "the_F_leaves_just_above_it_as": "F", "ratio_to_the_frozen_removal_energy": 1.06}, "the_kicked_atoms": {"about": "In r²SCAN, before the kick. Bonds are judged by distance, up to 1.25 times the covalent radii's sum, but none is counted between a compound's cations, and only one for an H on a non-metal. Bader's charges scatter by about 0.1 e between like atoms, and divide a bond between the host's own atoms unreliably.", "kicked_mass_Da": 19.0, "depth_of_the_F_under_the_highest_atom_Å": 0.0, "bonds_to_the_rest_Å": {"F–Ge": [1.78]}, "Bader_charges_e": {"the_kicked_F": -0.68, "mean_of_the_atoms_that_hold_it": {"Ge": 0.62}}, "the_slab's_gap_on_these_k_points_eV": 1.42}, "frozen_removal_energy": {"about": "The energy to take the kicked atoms far away with every atom frozen, theirs and the slab's, as single points on the r²SCAN structure. The slab and the free atoms are each neutral, and each the lowest that a few starting spins led to. The other methods start from r²SCAN's electronic states, and only rVV10 has long-range dispersion. Nothing relaxes, so it's more than a desorption energy.", "eV": {"r²SCAN": 4.82, "r²SCAN+rVV10": 4.86, "PBEsol": 5.2, "RPBE": 4.65, "HSE06": 4.69}, "the_methods": "agree that it costs energy", "spread_eV": 0.55, "spread_%_of_r²SCAN's": 11.5, "moments_in_r²SCAN_μB": {"free F": 1, "the slab that is left": 1.0}}, "trials_in_r²SCAN": [{"kick_eV": 4.969, "outcome": "F comes clear, but would fall back", "after_fs": 77, "steps_calculated": 56, "highest_rise_Å": 2.81, "kinetic_energy_along_the_normal_eV": 0.44, "binding_that_remains_eV": 0.58, "spare_eV": -0.18, "gained_by_changes_of_spin_state_eV": 0.03, "drift_of_the_total_energy_%_of_the_kick": 0.6}, {"kick_eV": 5.242, "outcome": "F leaves", "after_fs": 72, "steps_calculated": 53, "highest_rise_Å": 2.94, "kinetic_energy_along_the_normal_eV": 0.73, "binding_that_remains_eV": 0.56, "spare_eV": 0.13, "gained_by_changes_of_spin_state_eV": 0.02, "drift_of_the_total_energy_%_of_the_kick": 0.7}, {"kick_eV": 7.054, "outcome": "F leaves", "after_fs": 45, "steps_calculated": 35, "highest_rise_Å": 2.83, "kinetic_energy_along_the_normal_eV": 2.67, "binding_that_remains_eV": 0.57, "spare_eV": 2.06, "gained_by_changes_of_spin_state_eV": 0.04, "drift_of_the_total_energy_%_of_the_kick": 0.6}], "the_slowest_flight_that_left": {"about": "In r²SCAN, after the kick of 5.242 eV. The rise, the kinetic energy and the pull are along the normal, for the centre of mass of the kicked atoms with any ligands that hung on them, less any that have broken away. Their moment is that within the PAW spheres, which hold only part of it.", "columns": ["fs", "rise_Å", "kinetic_energy_eV", "the_cell's_potential_energy_eV", "pull_back_eV_per_Å", "moment_μB"], "rows": [[7.74, 0.53, 3.93, 1.31, 3.2, 0.0], [16.64, 1.04, 2.51, 2.64, 2.38, 0.0], [27.14, 1.51, 1.62, 3.45, 1.37, 0.36], [40.64, 2.01, 1.12, 3.94, 0.73, 0.48], [57.14, 2.52, 0.85, 4.24, 0.39, 0.54]], "hardest_pull_eV_per_Å": 3.2, "at_a_rise_of_Å": 0.53, "as_F_comes_clear": {"angle_from_the_normal_deg": 18, "kinetic_energy_of_its_sideways_motion_eV": 0.08, "kinetic_energy_of_the_slab_eV": 0.11, "largest_move_of_an_atom_of_the_slab_Å": 0.33}}, "least_energy_of_a_particle_that_could_give_the_kick": {"about": "By the kinematics of one elastic head-on collision, from the r²SCAN threshold. They hold only for one direct hit from behind the atom, as by an electron that has crossed a thin foil, and aren't thresholds for a plasma's ions.", "an_ion_eV": {"He": 8.91, "Ne": 5.13, "Ar": 5.86, "Kr": 8.5, "Xe": 11.6}, "an_electron_keV": 42.6}, "tests_of_the_method": {"The frozen removal energy in r²SCAN on a Γ-centred 3×3 mesh": {"eV": 4.83, "difference_eV": 0.0, "difference_%": 0.0}, "The whole search in PBEsol, on the slab relaxed in it at the same lattice": {"eV": 5.44, "difference_eV": 0.32, "difference_%": 6.2, "between_eV": [5.251, 5.558]}, "The whole search in RPBE, on the slab relaxed in it at the same lattice": {"eV": 4.87, "difference_eV": -0.25, "difference_%": -5.0, "between_eV": [4.712, 4.971]}}, "structure": {"about": "In Å, with atoms counted from 0.", "cell": [[11.313, 0.0, 0.0], [0.0, 11.313, 0.0], [0.0, 0.0, 24.8]], "symbols": ["Ge", "Ge", "Ge", "Ge", "Ge", "Ge", "Ge", "Ge", "Ge", "Ge", "Ge", "Ge", "Ge", "Ge", "Ge", "Ge", "H", "H", "H", "H", "H", "H", "H", "H", "H", "H", "H", "H", "H", "H", "H", "H", "Ge", "Ge", "Ge", "Ge", "Ge", "Ge", "Ge", "Ge", "Ge", "Ge", "Ge", "Ge", "Ge", "Ge", "Ge", "Ge", "Ge", "Ge", "Ge", "Ge", "H", "F", "F", "H", "Ge", "Ge", "Ge", "Ge", "Ge", "Ge", "Ge", "Ge", "Ge", "Ge", "Ge", "Ge", "Ge", "Ge", "Ge", "Ge", "Ge", "Ge", "Ge", "Ge", "H", "H", "F", "F"], "positions": [[8.485, 5.657, 2.938], [0.0, 8.485, 2.938], [8.485, 0.0, 2.938], [0.0, 2.828, 2.938], [2.828, 5.657, 2.938], [5.657, 8.485, 2.938], [2.828, 0.0, 2.938], [5.657, 2.828, 2.938], [9.899, 4.243, 4.352], [1.414, 7.071, 4.352], [9.899, 9.899, 4.352], [1.414, 1.414, 4.352], [4.243, 4.243, 4.352], [7.071, 7.071, 4.352], [4.243, 9.899, 4.352], [7.071, 1.414, 4.352], [7.63, 4.815, 2.007], [9.34, 6.498, 2.007], [0.842, 9.34, 2.007], [10.472, 7.63, 2.007], [7.648, 10.459, 2.0], [9.322, 0.855, 2.0], [10.459, 1.992, 2.0], [0.855, 3.665, 2.0], [1.992, 4.802, 2.0], [3.665, 6.511, 2.0], [4.802, 7.648, 2.0], [6.511, 9.322, 2.0], [1.974, 10.472, 2.007], [3.683, 0.842, 2.007], [4.815, 1.974, 2.007], [6.498, 3.683, 2.007], [0.02, 5.637, 5.763], [2.845, 8.469, 5.759], [11.292, 0.021, 5.762], [2.811, 2.846, 5.759], [1.419, 4.24, 7.251], [4.239, 7.077, 7.251], [1.413, 9.901, 7.101], [4.243, 1.414, 7.101], [2.829, 5.659, 8.713], [5.657, 8.487, 8.713], [2.828, 0.001, 8.478], [5.656, 2.829, 8.477], [4.327, 4.193, 10.032], [7.123, 6.988, 10.031], [4.192, 9.985, 10.032], [6.987, 1.467, 10.031], [6.166, 5.15, 11.329], [9.031, 7.94, 11.243], [5.149, 0.51, 11.329], [7.94, 3.375, 11.242], [5.515, 0.144, 12.777], [8.396, 2.912, 12.896], [8.572, 8.395, 12.898], [5.799, 5.516, 12.776], [-5.636, -0.02, 5.762], [-2.812, 2.812, 5.759], [5.636, -5.635, 5.762], [-2.846, -2.811, 5.759], [-4.238, -1.417, 7.251], [-1.418, 1.42, 7.251], [-4.244, 4.244, 7.101], [-1.414, -4.243, 7.101], [-2.828, 0.002, 8.713], [0.0, 2.83, 8.713], [-2.829, -5.656, 8.478], [0.0, -2.828, 8.477], [-1.33, -1.464, 10.032], [1.466, 1.331, 10.031], [-1.465, 4.328, 10.032], [1.33, -4.19, 10.031], [0.509, -0.507, 11.329], [3.374, 2.284, 11.242], [-0.508, -5.147, 11.329], [2.283, -2.282, 11.242], [-0.141, -5.513, 12.777], [0.142, -0.141, 12.777], [2.739, -2.745, 12.897], [2.914, 2.739, 12.898]], "held_atoms": [0, 1, 2, 3, 4, 5, 6, 7, 8, 9, 10, 11, 12, 13, 14, 15, 16, 17, 18, 19, 20, 21, 22, 23, 24, 25, 26, 27, 28, 29, 30, 31], "kicked_atoms": [53], "direction_of_the_kick": [0, 0, 1], "moves_of_over_0.2_Å_by_the_end_of_the_trial_at_5.242_eV": {"Ge 51": [0.04, -0.04, 0.33], "F 53": [-0.37, 0.37, 2.94]}}, "run_times": ["r²SCAN relaxation in VASP (80 atoms): 557 s on 32 vCPUs (AMD EPYC).", "single point in VASP (r²SCAN), 7 runs (79 to 80 atoms): 85 to 588 s each on 32 vCPUs (AMD EPYC, Intel Xeon).", "single points of a free atom or molecule in VASP, in several spin states (r²SCAN) (1 atoms): 45 s on 16 vCPUs (AMD EPYC).", "a leg of a r²SCAN trajectory in VASP, 7 runs (80 atoms): 2,346 to 4,724 s each on 32 vCPUs (AMD EPYC, Intel Xeon).", "PBEsol relaxation in VASP (80 atoms): 253 s on 32 vCPUs (AMD EPYC).", "a leg of a PBEsol trajectory in VASP, 2 runs (80 atoms): 2,341 to 2,692 s each on 32 vCPUs (AMD EPYC, Intel Xeon).", "single point in VASP (PBEsol), 2 runs (79 atoms): 163 to 187 s each on 32 vCPUs (AMD EPYC, Intel Xeon).", "single points of a free atom or molecule in VASP, in several spin states (PBEsol) (1 atoms): 35 s on 16 vCPUs (AMD EPYC).", "RPBE relaxation in VASP (80 atoms): 393 s on 32 vCPUs (AMD EPYC).", "a leg of a RPBE trajectory in VASP, 3 runs (80 atoms): 2,560 to 2,885 s each on 32 vCPUs (AMD EPYC, Intel Xeon).", "single point in VASP (RPBE), 3 runs (79 atoms): 113 to 212 s each on 32 vCPUs (AMD EPYC, Intel Xeon).", "single points of a free atom or molecule in VASP, in several spin states (RPBE) (1 atoms): 14 s on 16 vCPUs (AMD EPYC).", "single points in VASP (r²SCAN, r²SCAN+rVV10, PBEsol, RPBE), 2 runs (79 to 80 atoms): 190 to 403 s each on 32 vCPUs (Intel Xeon).", "single points of a free atom or molecule in VASP, in several spin states (r²SCAN, r²SCAN+rVV10, PBEsol, RPBE) (1 atoms): 59 s on 16 vCPUs (AMD EPYC).", "r²SCAN single point in VASP, with Bader's charges by critic2 (80 atoms): 136 s on 32 vCPUs (AMD EPYC).", "single points in VASP (r²SCAN, HSE06), 2 runs (79 to 80 atoms): 1,124 to 1,961 s each on 32 vCPUs (AMD EPYC, Intel Xeon).", "single points of a free atom or molecule in VASP, in several spin states (r²SCAN, HSE06) (1 atoms): 47 s on 16 vCPUs (AMD EPYC)."]}